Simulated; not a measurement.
{"formula": "HfTa2Se4S2", "space_group": "Pm", "property": "magnetic moments under pressure", "method": {"name": "r²SCAN+rVV10, from cells of slightly less and more volume with the shape and atoms relaxed, at 0 K", "program": "dft", "known_error": "In our tests of r²SCAN on three strongly magnetic metals, the net moment's fall with pressure was within 12% of the measured one in two of them, but three times too small in YFe₂, and in 29 crystals whose d ln m/d ln V was 1 or more, another meta-GGA found no magnetic order in half, and typically differed by a factor of two in the rest."}, "notes": ["Its molecules, chains or layers are only weakly bound to one another, so the modulus, and any slope per GPa, is rough.", "The values leave out spin–orbit coupling.", "The remaining notes are on the crystal's structure and ground state.", "The magnetic orders were compared without spin–orbit coupling, which is strong on Ta, and can change which is lowest."], "caution": "The crystal's structure or ground state is in some doubt; see the notes after the results.", "structure": {"cell": {"a": 6.014, "b": 3.478, "c": 19.351, "beta": 96.03}, "sites": [["Hf", "1a", 0, 0, 0], ["Hf", "1b", 0.5003, 0.5, 0.0008], ["Ta", "1a", 0.2203, 0, 0.6696], ["Ta", "1a", 0.7779, 0, 0.3304], ["Ta", "1b", 0.2805, 0.5, 0.3304], ["Ta", "1b", 0.7226, 0.5, 0.6696], ["Se", "1a", 0.0827, 0, 0.2446], ["Se", "1a", 0.1405, 0, 0.4163], ["Se", "1a", 0.8596, 0, 0.5829], ["Se", "1a", 0.9181, 0, 0.7561], ["Se", "1b", 0.3599, 0.5, 0.5836], ["Se", "1b", 0.418, 0.5, 0.7554], ["Se", "1b", 0.5826, 0.5, 0.2438], ["Se", "1b", 0.641, 0.5, 0.4171], ["S", "1a", 0.6388, 0, 0.919], ["S", "1a", 0.6947, 0, 0.0819], ["S", "1b", 0.1398, 0.5, 0.9187], ["S", "1b", 0.1936, 0.5, 0.0816]], "relaxed_in": "r²SCAN+rVV10", "starting_structure": "a calculated one from the Alexandria database"}, "values": {"log_moment_slope_with_log_volume": 0.62, "hydrostatic_bulk_modulus_GPa": 33.9}, "ground_state": {"method": "r²SCAN+rVV10", "program": "dft", "energy_above_hull_meV_per_atom": 87, "magnetic_order": "antiferromagnetic"}, "notes_on_the_results": {"notes": ["With 2% less and more volume (steps of 0.02 in ln V), and the shape and atoms relaxed, in the same magnetic order, the pressure changes by +0.76 and −0.59 GPa, which is a bulk modulus of 33.9 GPa. Each 1% of volume changes a by 0.12%, b by 0.12% and c by 0.75%, and the angles too.", "The integral of the spin density's size, which is 0.15 μB per atom, changes by −1.33% when squeezed and by +1.14% when stretched, so d ln m/d ln V is 0.62.", "The remaining notes are on the crystal's structure and ground state.", "The crystal's structure is within 0.1 Å of space group R3m.", "The crystal's relaxation began in space group P3m1 with 9 atoms in the primitive cell, and didn't keep that symmetry.", "DFT often gives a metal weak moments that the real one lacks, so this one's may not be real.", "Against the structure on which the magnetic orders were first compared, the lowest one's relaxation strains the crystal by up to 5.6% and shifts atoms by up to 0.84 Å."]}, "run_times": {"this_property": ["r²SCAN+rVV10 relaxation in a fixed cell, 7 runs (36 atoms, 120 k-points, spin-polarised): from 7.2 min (3 steps) to 13 min (5 steps) on 16 vCPUs (Intel Xeon), summing to 72 min."]}}